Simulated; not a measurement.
{"subject": "a clean grain boundary", "material": "Re (hcp)", "boundary": "(21-34) twin boundary", "method": "Plane-wave PAW DFT in our DFT code, at 0 K, without vibrations or spin–orbit coupling. The cell is a periodic bicrystal of 70 atoms, with two equivalent boundaries about 12 Å apart. r²SCAN relaxed its atoms (to 0.01 eV/Å, from a shaken start in place of the program's test for saddles) and its third vector, with the other two held at r²SCAN's bulk lattice. The boundary's energy is the bicrystal's excess over the perfect crystal, on the same k-points in the plane. The work of separation is the energy to part one boundary into two faces in the same repeat, so it has no plastic work and no larger reconstruction. The faces are as the cut leaves them, and may keep part of the boundary. r²SCAN relaxed the faces on a coarser mesh, and their energy is on the bicrystal's. The values in PBEsol and RPBE are single points on r²SCAN's structures, scaled evenly to each method's own bulk volume. The bicrystal's mesh has 82 k-points, a Gaussian smearing of 0.15 eV is extrapolated to none, and the smooth cutoff's middle is 450 eV in r²SCAN, 450 eV in PBEsol and 450 eV in RPBE. The search for lower electronic states was on for these energies.", "search": "Potentials only proposed the structures. 7,019 trials, many with annealing, varied the grains' slide and the boundary's number of atoms, in repeats of up to 2 coincidence cells. Most ran on the learned potential NEP89, and the learned potential PET-MAD ranked the best. The first two searches, which were independent, ended on the same energy. r²SCAN relaxed 5 candidates, and this is the lowest that ended soundly, or the simplest within 0.003 J/m² plus 0.7% of it. The cut is the weakest that the potential found among 58 flat and wavy ones, with the two weakest compared in r²SCAN.", "lab_check": "This sort missed its lab check, of clean boundaries in metals. The median of three of our higher-energy boundaries stood for a polycrystal. The energies were measured hot, and ours are at 0 K. Works of separation are unchecked.", "our_tests": "These are of samples from all our crystals. Of 62 boundaries searched again, about three times as long and from other seeds, 4 fell by 3 to 5% in energy and no other by over 1%. In 30, grains 1.7 times as thick changed the energy by 1.3% on average (at most 6.5%), and the excess volume by 0.03 Å (10% of its mean). Relaxing 13 again, with no symmetry and the program's own tolerances and test for saddles, left 12 within 0.5%, while one grain of the other transformed. On six, VASP's r²SCAN was within 3% of our DFT code's in the work of separation, and in the energy within 4%, or 0.003 J/m² for a twin of 0.02.", "geometry": {"relation": "The upper grain is the lower one turned by 180° about the boundary's normal.", "disorientation_deg": 81, "lower_grain's_directions": {"x": "[01-1-1]"}, "r²SCAN_lattice_constants_A": [2.758, 2.758, 4.462], "in_series": ["twins by 180° about the boundary's normal"]}, "boundary_energy_J_m2": {"r²SCAN": 1.621, "PBEsol": 1.799, "RPBE": 1.58}, "work_of_separation_J_m2": {"r²SCAN": 5.88, "PBEsol": 6.13, "RPBE": 5.08}, "agreement": "The methods agree on the sign of the boundary's energy, and span 14% of r²SCAN's value. The methods agree on the sign of the work of separation, and span 18% of r²SCAN's value.", "r²SCAN_plain_faces": {"about": "r²SCAN relaxed the perfect crystal's slab, 14 Å thick or more and in its smallest repeat, at the flat cut on this plane that the potential found weakest. Where the grains' planes differ, it's the mean of their two slabs. The work to those faces is the work of that cleaving less the boundary's energy.", "work_of_cleaving_the_perfect_crystal_J_m2": 7.47, "work_of_separation_to_those_faces_J_m2": 5.85}, "r²SCAN_form": {"about": "A bond joins atoms within 3.32 Å. An atom is disturbed if its nearest shells, of twelve or more atoms, lie, as a root mean square, over a tenth of the shortest bond from their places in either grain. A hole's radius is the distance from its middle to the nearest nucleus. Counts are for one boundary.", "excess_volume_A3_per_A2": 0.16, "repeat_in_coincidence_cells": 1, "repeat's_area_A2": 41.9, "the_boundary's_plane_is": "no mirror or glide plane", "disturbed_atoms_per_nm2": 40.6, "net_bonds_missing_per_nm2": 4.8, "bonds_cut_in_separation_per_nm2": 54.9, "shortest_distances_A": {"bicrystal": {"Re–Re": 2.47}, "bulk": {"Re–Re": 2.74}}, "roomiest_hole's_radius_A": {"bicrystal": 2.19, "bulk": 1.94}}, "r²SCAN_sites": {"about": "The 12 most disturbed of the boundary's unlike sites, and then the bulk's.", "columns": ["element", "height_over_the_boundary_A", "in_each_repeat", "bonds", "shortest_bond_A", "mean_bond_A", "voronoi_volume_A3", "bader_charge_e"], "rows": [["Re", 0.14, 1, 11, 2.47, 2.76, 14.9, -0.05], ["Re", 0.17, 1, 11, 2.52, 2.79, 15.3, -0.03], ["Re", 0.42, 1, 12, 2.51, 2.75, 14.3, -0.04], ["Re", 0.58, 1, 12, 2.47, 2.87, 16.3, -0.03], ["Re", -0.79, 1, 12, 2.52, 2.77, 14.6, -0.06], ["Re", -0.77, 1, 14, 2.63, 2.91, 16.2, 0.03], ["Re", 0.98, 1, 13, 2.59, 2.84, 15.8, 0.03], ["Re", -1.55, 1, 11, 2.6, 2.71, 14.6, -0.05], ["Re", -1.84, 1, 11, 2.51, 2.76, 15.0, 0.01], ["Re", 1.77, 1, 11, 2.53, 2.75, 14.8, -0.04], ["Re", -2.33, 1, 11, 2.57, 2.76, 15.5, 0.01], ["Re", 1.86, 1, 12, 2.6, 2.76, 14.8, -0.02], ["Re", "bulk", null, 12, 2.74, 2.75, 14.7, 0.0]]}, "r²SCAN_other_forms": [{"repeat_in_coincidence_cells": 1, "boundary_energy_J_m2": 1.652, "excess_volume_A3_per_A2": 0.17}, {"repeat_in_coincidence_cells": 1, "boundary_energy_J_m2": 1.706, "excess_volume_A3_per_A2": 0.13}], "r²SCAN_structure": {"about": "The relaxed bicrystal, in Cartesian Å. One boundary lies at z = 12.44, and the other at about 0.", "cell": [[6.537, 0.0, 0.0], [-3.046, 6.408, 0.0], [0.0, 0.0, 24.882]], "atoms": ["Re 5.05 1.15 0.14", "Re 0.87 2.17 0.17", "Re 2.51 0.17 0.42", "Re 3.53 3.04 0.58", "Re 1.59 4.71 0.98", "Re -1.02 4.48 1.77", "Re 0.11 0.04 1.86", "Re 3.91 0.32 2.52", "Re 1.80 2.07 2.56", "Re -0.87 2.28 3.00", "Re 3.43 4.05 3.22", "Re 0.84 4.33 3.73", "Re -1.27 6.07 4.00", "Re 2.63 6.33 4.46", "Re 3.57 1.71 4.69", "Re 0.87 1.96 5.15", "Re -1.24 3.67 5.35", "Re 2.61 3.97 5.84", "Re 0.53 5.69 6.05", "Re -2.18 5.99 6.55", "Re 5.32 1.30 6.78", "Re 2.61 1.61 7.28", "Re 0.51 3.32 7.50", "Re 4.35 3.58 7.96", "Re 2.27 5.34 8.14", "Re -0.47 5.64 8.59", "Re 0.50 1.00 8.93", "Re 4.46 1.19 9.35", "Re 2.33 2.93 9.62", "Re -0.44 3.27 10.11", "Re 4.00 4.98 10.22", "Re 1.25 5.16 10.61", "Re 2.32 0.64 10.89", "Re 4.12 2.45 11.65", "Re -0.26 0.94 11.67", "Re -1.56 5.26 12.58", "Re 2.62 4.23 12.61", "Re 0.98 6.23 12.86", "Re -0.04 3.37 13.02", "Re 1.90 1.70 13.42", "Re 4.51 1.92 14.21", "Re 3.38 6.37 14.30", "Re -0.42 6.08 14.96", "Re 1.69 4.34 15.00", "Re 4.36 4.12 15.44", "Re 0.06 2.36 15.66", "Re 2.65 2.08 16.17", "Re 4.76 0.34 16.44", "Re 0.86 0.08 16.90", "Re -0.07 4.70 17.13", "Re 2.62 4.45 17.59", "Re 4.73 2.74 17.79", "Re 0.88 2.44 18.28", "Re 2.96 0.71 18.49", "Re 5.68 0.42 18.99", "Re -1.82 5.10 19.22", "Re 0.88 4.79 19.72", "Re 2.99 3.09 19.94", "Re -0.86 2.83 20.40", "Re 1.22 1.07 20.59", "Re 3.96 0.77 21.03", "Re 2.99 5.41 21.37", "Re -0.97 5.22 21.79", "Re 1.16 3.48 22.07", "Re 3.93 3.14 22.56", "Re -0.51 1.43 22.67", "Re 2.24 1.25 23.05", "Re 1.17 5.77 23.33", "Re -0.63 3.96 24.09", "Re 3.76 5.47 24.11"]}, "run_times": ["search for the boundary's low forms, on the learned potential NEP89 (in LAMMPS) and the learned potential PET-MAD, 4 runs: 759 to 957 s each on 16 vCPUs (AMD EPYC, Intel Xeon).", "r²SCAN relaxation of the bulk, in our DFT code (2 atoms): 26 s on 16 vCPUs (AMD EPYC).", "r²SCAN relaxation of one form of the boundary, with single points of it and of the perfect crystal, in our DFT code, 4 runs (66 to 74 atoms): 262 to 321 s each on 16 vCPUs (AMD EPYC).", "r²SCAN relaxation of one form of the boundary, with single points of it and of the perfect crystal, in our DFT code (138 atoms): 221 s on 32 vCPUs (AMD EPYC).", "r²SCAN single points of the bicrystal and the perfect crystal, in our DFT code, 3 runs (66 to 74 atoms): 558 to 644 s each on 16 vCPUs (AMD EPYC).", "search for the weakest cut, on the learned potential PET-MAD (70 atoms): 76 s on 16 vCPUs (AMD EPYC).", "r²SCAN relaxation and single point of the cleaved cell, in our DFT code, 3 runs (40 to 70 atoms): 400 to 979 s each on 16 vCPUs (AMD EPYC, Intel Xeon 6975P-C).", "PBEsol relaxation of the bulk, in our DFT code (2 atoms): 17 s on 16 vCPUs (AMD EPYC).", "PBEsol single points of the bicrystal and the perfect crystal, in our DFT code (70 atoms): 253 s on 16 vCPUs (AMD EPYC).", "PBEsol single point of the cleaved cell, in our DFT code (70 atoms): 342 s on 16 vCPUs (AMD EPYC).", "RPBE relaxation of the bulk, in our DFT code (2 atoms): 18 s on 16 vCPUs (AMD EPYC).", "RPBE single points of the bicrystal and the perfect crystal, in our DFT code (70 atoms): 427 s on 16 vCPUs (AMD EPYC).", "RPBE single point of the cleaved cell, in our DFT code (70 atoms): 375 s on 16 vCPUs (AMD EPYC).", "search for the perfect crystal's weakest flat cut, on the learned potential PET-MAD (40 atoms): 20 s on 8 vCPUs (Intel Xeon)."]}